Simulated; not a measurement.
{"subject": "Diffusion of one H adatom on Ni(111)", "series": ["Adatoms on Ni(111), in which the adatom changes", "H adatoms on metals' close-packed faces, in which the substrate's metal changes"], "substrate": "The cell has Ni₆₄ and one adatom, in 10.05 × 10.05 Å at 60°, and is 22.0 Å high. It was cut from the fcc crystal (a = 3.554 Å in RPBE), with close-packed rows along x, and its lowest 32 atoms are held. In RPBE the slab's moments of over 0.3 μB are all parallel. The clean slab was relaxed in each semilocal method, also from one random shake, which found nothing lower by over 0.02 eV. No other reconstruction was tried, whatever the real face does.", "method": {"RPBE": "Plane-wave PAW in the DFT code, with a cutoff of 510 eV (the middle of a smooth one), 3 × 3 k-points centred on Γ, Gaussian smearing of 0.15 eV extrapolated to zero, and a dipole correction. Spin is collinear, with a free moment. Each site and saddle is converged to 0.03 eV/Å on DFT's own forces, and each saddle's DFT curvature along its path is negative or nearly zero, unless a doubt says otherwise. Forces had an SCF tolerance of 1e-6 eV an atom, which is looser than the default. Each energy had the default, and the program's search for lower electronic states. In a magnetic slab that search keeps the order of the slab's moments.", "r²SCAN+rVV10": "Converged in the same way at its own lattice constant (-2.5%), with a cutoff of 510 eV. Its points began at RPBE's, and it had no search of its own for other sites or paths.", "search": "The learned potential PET-OMat-S v1.0.0, corrected to this case's 9 RPBE points, proposed the structures. From 6 unlike places it found 2 sites and traced 1 path between sites. Exchange with the surface's atoms isn't covered. Every energy here is DFT's, but which sites a saddle joins, and the stability of each point in other directions, rest on that corrected potential.", "left_out": "The energies have no zero-point or thermal part, and no spin–orbit coupling. The cell is neutral, and the surface has no defects but those named."}, "known_errors": ["Against 87 measured barriers on flat faces, mostly of metals, r²SCAN+rVV10's median error is 26% (0.08 eV), more often too high than too low, which misses our mark of 20%. Between cases that share an adatom or a substrate and differ by over 0.1 eV, it has the right order in 169 of 186 pairs, with a mean error of 47% of the mean difference. The measurements have errors too, and those of different laboratories sometimes differ severalfold. On the 67 that all three have, the median errors are 25% in r²SCAN+rVV10, 26% in PBEsol and 19% in RPBE.", "Against 26 measured adsorption energies of metal atoms, nearly all on metals, r²SCAN+rVV10's median error is 26% (0.53 eV; always guessing the measured median gives 15%), and it binds too strongly in 21. That misses our mark of 10%.", "A harder search from other starts, begun on another potential, was made for 24 random cases of this sort. It changed none of 31 barriers by over 0.03 eV, and 2 more had a value in only one of the searches. Rearranged structures are only met by chance, and it met one over 0.1 eV below the usual search's lowest in 1 of those cases. In one its lowest site was 1.6 eV (20%) higher.", "In 15 random cases on flat metals, two more layers with a finer k-mesh and more vacuum changed barriers by a mean of 0.01 eV (2% of their mean size) and at most 0.03 eV, and adsorption energies by a mean of 0.04 eV (1% or less of their mean size) and at most 0.14 eV. In 1 case the larger cell gave no barrier. In one more the two cells' lowest sites were unlike structures, 2.8 eV apart.", "In 11 random cases on flat metals, a wider cell changed barriers by a mean of 0.01 eV (3% of their mean size) and at most 0.07 eV, and adsorption energies by a mean of 0.04 eV (1% of their mean size) and at most 0.11 eV. In one more the two cells' lowest sites were unlike structures, 1.1 eV apart."], "meanings": "An adsorption energy is from the clean slab and the free atom, and is negative where the atom binds. A barrier for hopping is the highest saddle on the lowest route that was found from the adatom's lowest site to a copy of it, less that site's energy. A structure counts as rearranged, and not as a site, if an atom of the slab has left its place, or if the adatom lies over 2 Å below where it would touch the slab from above (by covalent radii).", "energies_eV": {"barrier for hopping, in the easiest direction": {"RPBE": 0.138, "r²SCAN+rVV10": 0.152}, "adsorption energy": {"RPBE": -2.701, "r²SCAN+rVV10": -2.96}}, "rates_per_second": {"about": "At 25, 100, 250 and 400 °C, for crossing one copy of that saddle from the site that its barrier counts from, by transition-state theory with no tunnelling or recrossing. Every method takes RPBE's prefactors, which treat the adatom alone, on a held slab, as a quantum harmonic oscillator. The prefactors haven't been checked against measurements, and an error of 0.1 eV in a barrier changes a rate 49-fold at 25 °C and 5.6-fold at 400 °C.", "hopping, in the easiest direction": {"prefactor": "1.6e13, 1.6e13, 1.6e13, 1.6e13 (from vibrations of 25.0, 25.1 and 32.8 THz at the site, and 33.4 and 37.6 THz across the saddle)", "RPBE": "7.3e10, 2.1e11, 7.4e11, 1.5e12", "r²SCAN+rVV10": "4.2e10, 1.4e11, 5.4e11, 1.2e12"}}, "routes_in_RPBE": {"barrier for hopping, in the easiest direction": "Routes of this height span the whole plane. On the corrected potential one of them has 2 moves, of 1.5 and 1.5 Å, and advances by (1.3, 2.2) Å."}, "sites_and_saddles_in_RPBE": {"lowest site": {"place": "an fcc hollow (above no atom of the second layer)", "nearest_neighbours_A": "3 Ni at 1.72", "height_over_the_clean_slab's_outermost_atom_A": 0.94, "most_displaced_atom_of_the_slab": "Ni, by 0.03 Å", "adatom's_Bader_charge_e": -0.28, "adatom's_Hirshfeld_moment_muB_along_the_top_layer's": 0.0, "change_in_the_work_function_eV": 0.02, "atoms_around_the_adatom_A": "H 0.00 0.00 0.00; Ni -1.26 -0.73 -0.91; Ni 0.00 1.46 -0.91; Ni 1.26 -0.73 -0.91; Ni -2.53 1.46 -0.94; Ni 0.00 -2.92 -0.94; Ni 2.53 1.46 -0.94; Ni -1.26 0.73 -2.96; Ni 0.00 -1.45 -2.96; Ni 1.26 0.73 -2.96; Ni -3.77 -0.73 -0.94; Ni -1.26 3.63 -0.94; Ni -2.51 -2.90 -0.94; Ni 2.52 -2.90 -0.94; Ni 1.26 3.63 -0.94; Ni 3.77 -0.73 -0.94; Ni -2.51 -1.45 -2.96; Ni 0.00 2.89 -2.96; Ni 2.51 -1.45 -2.96"}, "saddle of the hop": {"energy_over_the_lowest_site_eV": 0.138, "place": "a bridge", "nearest_neighbours_A": "1 Ni at 1.63, 1 Ni at 1.64", "height_over_the_clean_slab's_outermost_atom_A": 1.07, "most_displaced_atom_of_the_slab": "Ni, by 0.03 Å", "adatom's_Bader_charge_e": -0.24, "adatom's_Hirshfeld_moment_muB_along_the_top_layer's": 0.0, "change_in_the_work_function_eV": 0.03, "adatom's_rough_share_of_the_motion_along_the_path": 0.98, "atoms_around_the_adatom_A": "H 0.00 0.00 0.00; Ni -1.26 0.02 -1.04; Ni 1.26 0.02 -1.04; Ni 0.00 -2.16 -1.06; Ni 0.00 2.20 -1.06; Ni 0.00 -0.70 -3.10; Ni -2.52 -2.16 -1.07; Ni 2.52 -2.16 -1.07; Ni -2.52 2.20 -1.08; Ni 2.52 2.20 -1.08; Ni -1.26 1.47 -3.10; Ni 1.26 1.47 -3.10; Ni -3.77 0.02 -1.08; Ni 3.77 0.02 -1.08; Ni -2.51 -0.70 -3.09; Ni 2.51 -0.70 -3.09"}, "other site 1": {"energy_over_the_lowest_site_eV": 0.018, "place": "an hcp hollow (above an atom of the second layer)", "nearest_neighbours_A": "3 Ni at 1.72", "height_over_the_clean_slab's_outermost_atom_A": 0.95, "most_displaced_atom_of_the_slab": "Ni, by 0.04 Å", "adatom's_Bader_charge_e": -0.27, "adatom's_Hirshfeld_moment_muB_along_the_top_layer's": 0.0, "change_in_the_work_function_eV": 0.03, "atoms_around_the_adatom_A": "H 0.00 0.00 0.00; Ni 1.26 0.73 -0.92; Ni -1.26 0.73 -0.92; Ni 0.00 -1.45 -0.92; Ni 0.00 0.00 -2.98; Ni 0.00 2.92 -0.96; Ni -2.53 -1.46 -0.96; Ni 2.53 -1.46 -0.96; Ni 1.26 2.17 -2.97; Ni -1.26 2.17 -2.97; Ni 2.51 0.00 -2.97; Ni 1.25 -2.17 -2.97; Ni -2.51 0.00 -2.97; Ni -1.25 -2.17 -2.97; Ni 3.77 0.73 -0.96; Ni -3.77 0.73 -0.96; Ni 2.52 2.90 -0.96; Ni -2.52 2.90 -0.96; Ni -1.25 -3.63 -0.96; Ni 1.25 -3.63 -0.96"}}, "clean_surface": {"work_function_eV": {"RPBE": 4.86, "r²SCAN+rVV10": 4.98}, "top_layer's_d_band_centre_from_the_Fermi_level_eV": {"RPBE": {"Ni": -1.41}}, "largest_Hirshfeld_moment_of_an_atom_muB": {"RPBE": 0.71, "r²SCAN+rVV10": 0.84}}, "free_atom": {"moment_muB": {"RPBE": 1.0, "r²SCAN+rVV10": 1.0}}, "run_times": ["r²SCAN+rVV10 relaxation of a bulk metal in the DFT code (1 atoms): 9 s on 8 vCPUs (AMD EPYC).", "r²SCAN+rVV10 relaxation of a clean slab (64 atoms): 390 s on 16 vCPUs (AMD EPYC).", "RPBE relaxation of a bulk metal in the DFT code (1 atoms): 8 s on 8 vCPUs (AMD EPYC).", "RPBE relaxation of a clean slab, 2 runs (64 atoms): 31 to 157 s each on 16 vCPUs (AMD EPYC).", "search for sites and paths on the learned potential PET-OMat-S v1.0.0 (65 atoms): 72 s on 8 vCPUs (AMD EPYC).", "RPBE single points that steer the search in the DFT code, 3 runs (65 atoms): 42 to 81 s each on 16 vCPUs (AMD EPYC).", "search for sites and paths on the learned potential PET-OMat-S v1.0.0, corrected to the DFT points so far, 5 runs (65 atoms): 28 to 93 s each on 8 vCPUs (AMD EPYC, Intel Xeon).", "RPBE points that settle a minimum, and its search for lower states, in the DFT code, 2 runs (65 atoms): 147 to 152 s each on 16 vCPUs (AMD EPYC).", "RPBE points that settle a saddle, and its search for lower states, in the DFT code (65 atoms): 198 s on 16 vCPUs (AMD EPYC).", "RPBE single point of a clean slab, with the search for lower states, in the DFT code (64 atoms): 162 s on 16 vCPUs (AMD EPYC).", "RPBE states of a free atom in the DFT code (1 atoms): 10 s on 8 vCPUs (AMD EPYC).", "RPBE single points for the adatom's vibrations in the DFT code, 2 runs (65 atoms): 215 to 220 s each on 16 vCPUs (AMD EPYC).", "r²SCAN+rVV10 single point of a clean slab, with the search for lower states, in the DFT code (64 atoms): 299 s on 16 vCPUs (AMD EPYC).", "r²SCAN+rVV10 states of a free atom in the DFT code (1 atoms): 43 s on 8 vCPUs (AMD EPYC).", "r²SCAN+rVV10 points that settle a minimum, and its search for lower states, in the DFT code, 2 runs (65 atoms): 334 to 363 s each on 16 vCPUs (AMD EPYC).", "r²SCAN+rVV10 points that settle a saddle, and its search for lower states, in the DFT code (65 atoms): 489 s on 16 vCPUs (AMD EPYC)."]}